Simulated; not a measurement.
{"material": "amorphous SiO₂/largely crystalline HfO₂ with an oxide layer of 75% Sn and 25% Nb", "family": "dipole layers between amorphous silica and largely crystalline hafnia", "design": {"dopant": "Sn", "codopant": "Nb", "share": 25}, "added_cations_1e14_per_cm2": {"Nb": 1.81, "Sn": 5.44}, "method": "Learned potentials made this structure. NEP89 quenched the two films, and PET-MAD relaxed them, and then, with every mass set to 25 u, melted the middle of the stack at 5000 K, held it at 3200 K for 4.5 ps, cooled it to 1400 K in 9 ps and then to 100 K, and relaxed it. r²SCAN at 500 eV (PAW, Γ point, dipole correction) then relaxed it for up to 12 steps, towards 0.12 eV/Å. Atoms tagged 0 stayed where the potentials put them, and those tagged 2 moved as one body. The undoped stacks' and crystalline oxides' values were calculated beforehand in the DFT code, with the same PAW files. A threshold shift is the vacuum step of a blank, which is the same stack with a layer of HfO₂, less this stack's.", "check_against_measurements": "This method missed its check: for six elements, differences between mean shifts were 0.32 V off, where 0.25 was allowed and predicting no change gives 0.44. That supports a large change's direction, and not its size. The other quantities are unchecked. No measured shift was compared for Nb. No measured shift was compared for Sn.", "limits": "There is no silicon channel, gate metal or fixed charge, and the layer was put at the interface by hand. The potentials have no explicit long-range electrostatics. PET-MAD's energies favour large dipoles more than r²SCAN's do, so it probably exaggerates differences between layers. The slab's free faces can set its gap. The melt's height is fixed by an assumed volume for each oxide, which the added thickness mostly repeats.", "note": "This is one small glass. Its step scatters from glass to glass by 0.6 to 1.2 V, depending on the layer, so only the mean of many is a prediction. A state's shares are as the DFT code divides it among the atoms, and another division would give other shares.", "zero_of_the_shifts": "The blank only adds HfO₂ to HfO₂, which should shift nothing, yet its vacuum step lies 0.26 ± 0.05 V from that of the stack with no layer, for an unknown cause. So the zero of these shifts is unsure by about that much, and those from the blank were mostly more negative than the measured ones. This layer's mean shift is negative from the blank and positive from the stack with no layer, so the calculation doesn't show which way it moves a threshold.", "threshold_shift_of_all_cells_V": {"mean": -0.129, "standard_error": 0.076, "cells": 112, "mean_from_the_stack_with_no_layer": 0.129}, "r2SCAN": {"vacuum_step_hafnia_less_silica_eV": -1.855, "slab_gap_eV": 2.857, "highest_filled_state_shares": {"O": 0.95, "Si": 0.01, "Hf": 0.02, "Nb": 0.0, "Sn": 0.02}, "lowest_empty_state_shares": {"O": 0.58, "Si": 0.01, "Hf": 0.06, "Nb": 0.04, "Sn": 0.31}, "threshold_shift_V": 0.939, "largest_force_left_eV_per_angstrom": 0.115, "dopants": {"Nb": {"effective_coordination_number": 4.9, "oxygen_bond_angstrom": 1.943, "share_of_its_oxygens_on_Si": 0.27, "share_of_its_oxygens_on_Hf": 0.36}, "Sn": {"effective_coordination_number": 4.78, "oxygen_bond_angstrom": 2.009, "share_of_its_oxygens_on_Si": 0.22, "share_of_its_oxygens_on_Hf": 0.43}}, "Si_O_Si_bridges": 44, "oxygens_on_one_Si": 8, "O_O_bonds": 0}, "structure_from_the_learned_potentials": {"cell_angstrom": [10.5, 10.5, 30.0], "elements": "O O O O O O O O O O Si O O Si O Si O Si Si Si O O Si O Si Si O O O O O O O O O Si Si Si Si O O O O Si Si Si Si O O O O O O Si O Si Si Si O Si Si O O O Si O O O O O O O O O Hf O O Hf O O O O Hf Hf O Hf Hf O O O O O O O Hf Hf Hf O O O Hf O O O O Hf O O O O O Hf Hf O O O O Hf O O O Hf Hf O O Hf Hf O O O Hf O Hf O O Hf Hf O Hf O Hf O O O Nb O Sn Sn O O O Sn Sn O O O O O O O O O Sn O O O O Sn Nb", "tags": "1111110101100110011011001100011111101000000011001010110101000101010000002122121222221111211211111221122111122212122222112121221122222111112122111111111111111111111111111", "positions_angstrom": [[0.241, 3.727, 13.524], [2.768, 8.079, 11.622], [10.348, 2.346, 11.262], [1.018, 0.346, 10.347], [10.43, 4.846, 11.145], [5.476, 4.854, 14.118], [4.453, 9.65, 7.01], [10.125, 8.038, 20.216], [8.537, 1.467, 6.561], [0.977, 7.574, 17.523], [3.156, 7.144, 10.351], [7.376, 3.233, 5.248], [0.946, 4.693, 7.25], [3.01, 1.473, 12.732], [1.082, 5.602, 19.007], [6.876, 3.673, 9.171], [5.668, 2.308, 6.773], [5.587, 0.168, 12.413], [1.206, 1.968, 10.455], [7.638, 4.477, 6.289], [6.98, 4.891, 10.284], [6.993, 2.13, 9.658], [7.037, 1.801, 6.033], [3.736, 7.984, 9.069], [1.049, 2.791, 14.56], [10.126, 10.178, 9.8], [4.227, 7.091, 6.662], [0.634, 2.072, 6.841], [2.06, 8.692, 7.143], [8.524, 8.412, 13.026], [4.62, 1.454, 12.674], [4.554, 6.331, 10.812], [6.882, 0.406, 13.356], [8.349, 3.554, 12.416], [9.77, 7.262, 10.962], [10.15, 5.696, 7.273], [8.525, 8.18, 11.44], [1.544, 3.213, 7.579], [5.978, 0.838, 9.42], [6.539, 0.26, 5.656], [0.088, 8.867, 8.975], [5.784, 6.479, 8.638], [7.687, 3.846, 7.787], [4.573, 2.698, 7.899], [3.208, 8.988, 12.888], [6.117, 6.324, 10.204], [0.469, 8.68, 7.393], [9.09, 5.178, 6.148], [5.898, 0.072, 10.827], [5.279, 3.87, 8.813], [8.913, 9.659, 10.75], [10.352, 9.984, 6.618], [2.498, 2.197, 11.388], [0.271, 0.365, 15.989], [9.738, 0.863, 8.748], [9.936, 3.658, 12.104], [5.798, 6.813, 7.031], [0.019, 6.106, 10.15], [4.536, 1.378, 8.855], [9.944, 0.983, 7.148], [3.575, 8.362, 7.48], [7.111, 7.473, 10.861], [6.461, 5.6, 6.202], [2.507, 2.361, 13.982], [6.073, 9.755, 6.873], [2.47, 10.444, 12.856], [9.519, 5.755, 8.767], [6.605, 8.215, 6.721], [3.15, 3.108, 7.238], [6.627, 10.364, 8.288], [1.504, 2.949, 9.167], [10.481, 7.232, 6.876], [4.663, 1.308, 22.935], [8.749, 6.858, 16.804], [1.161, 8.029, 24.324], [1.158, 9.283, 22.741], [2.754, 8.27, 14.28], [6.41, 5.444, 23.224], [2.768, 2.83, 21.047], [1.163, 6.557, 22.937], [6.409, 4.069, 24.694], [8.157, 9.285, 22.741], [9.91, 5.446, 23.224], [4.662, 2.777, 24.326], [10.27, 9.379, 15.481], [1.154, 4.181, 20.527], [10.09, 1.18, 19.269], [9.919, 5.244, 21.13], [8.16, 6.56, 22.934], [8.062, 8.19, 18.803], [1.531, 2.792, 18.91], [1.164, 4.031, 22.744], [6.338, 10.445, 20.999], [8.294, 5.562, 19.005], [2.906, 6.728, 18.422], [1.249, 9.174, 20.685], [2.99, 1.377, 19.737], [2.912, 1.63, 24.752], [2.91, 4.07, 24.703], [10.058, 0.968, 17.285], [8.227, 4.247, 20.468], [9.906, 1.631, 24.752], [2.912, 6.881, 24.752], [2.806, 7.98, 20.066], [6.475, 1.056, 17.171], [9.863, 6.824, 18.573], [4.912, 2.278, 19.847], [6.41, 9.321, 24.7], [8.161, 1.313, 22.926], [4.661, 6.559, 22.933], [3.024, 10.375, 21.135], [9.908, 0.195, 23.225], [4.433, 4.135, 20.643], [6.409, 6.878, 24.751], [9.91, 6.881, 24.75], [4.666, 9.284, 22.739], [4.658, 4.032, 22.743], [2.91, 0.195, 23.224], [2.855, 5.344, 21.153], [9.822, 2.884, 20.264], [1.16, 1.308, 22.941], [4.842, 8.735, 20.533], [4.662, 8.029, 24.324], [10.011, 10.463, 21.091], [2.911, 9.322, 24.693], [8.16, 2.779, 24.32], [6.371, 0.991, 19.265], [6.328, 4.841, 21.012], [8.161, 4.037, 22.738], [6.415, 1.628, 24.749], [8.16, 8.029, 24.325], [9.909, 4.072, 24.696], [6.413, 0.192, 23.224], [6.561, 7.957, 20.96], [1.337, 0.101, 19.26], [2.768, 3.51, 17.329], [8.2, 9.096, 20.593], [3.106, 5.62, 16.468], [1.16, 2.78, 24.328], [7.34, 2.877, 18.96], [2.911, 5.442, 23.229], [9.905, 9.322, 24.697], [5.615, 7.11, 16.14], [3.675, 4.725, 18.796], [1.441, 8.225, 15.708], [3.344, 1.552, 17.675], [6.666, 0.149, 15.294], [3.739, 10.193, 17.005], [0.309, 7.07, 14.886], [0.175, 1.429, 14.786], [4.679, 3.5, 16.458], [6.609, 3.09, 17.063], [8.801, 7.692, 14.883], [4.808, 9.284, 12.79], [1.673, 6.421, 9.944], [6.469, 5.072, 17.037], [7.405, 2.745, 15.272], [8.266, 0.282, 19.342], [4.705, 10.156, 18.922], [4.72, 10.459, 15.369], [3.215, 8.279, 17.031], [7.592, 9.046, 15.811], [6.854, 6.961, 17.821], [8.179, 5.956, 14.187], [5.028, 7.25, 18.904], [1.344, 3.473, 15.983], [1.816, 10.288, 16.201], [7.407, 4.254, 13.952], [4.894, 5.457, 15.791]]}, "structure_after_r2SCAN": {"cell_angstrom": [10.5, 10.5, 30.0], "elements": "O O O O O O O O O O Si O O Si O Si O Si Si Si O O Si O Si Si O O O O O O O O O Si Si Si Si O O O O Si Si Si Si O O O O O O Si O Si Si Si O Si Si O O O Si O O O O O O O O O Hf O O Hf O O O O Hf Hf O Hf Hf O O O O O O O Hf Hf Hf O O O Hf O O O O Hf O O O O O Hf Hf O O O O Hf O O O Hf Hf O O Hf Hf O O O Hf O Hf O O Hf Hf O Hf O Hf O O O Nb O Sn Sn O O O Sn Sn O O O O O O O O O Sn O O O O Sn Nb", "tags": "1111110101100110011011001100011111101000000011001010110101000101010000002122121222221111211211111221122111122212122222112121221122222111112122111111111111111111111111111", "positions_angstrom": [[0.158, 3.675, 13.476], [2.722, 8.063, 11.563], [10.4, 2.286, 11.237], [1.058, 0.315, 10.304], [10.43, 4.804, 11.101], [5.443, 4.729, 13.893], [4.453, 9.65, 7.01], [10.103, 7.866, 20.006], [8.537, 1.467, 6.561], [0.941, 7.417, 17.373], [3.145, 7.117, 10.318], [7.376, 3.233, 5.248], [0.946, 4.693, 7.25], [3.02, 1.434, 12.712], [1.089, 5.391, 18.778], [6.876, 3.673, 9.171], [5.668, 2.308, 6.773], [5.573, 0.11, 12.382], [1.254, 1.932, 10.425], [7.638, 4.477, 6.289], [6.969, 4.89, 10.289], [6.988, 2.129, 9.661], [7.037, 1.801, 6.033], [3.736, 7.984, 9.069], [0.962, 2.699, 14.47], [10.138, 10.178, 9.792], [4.227, 7.091, 6.662], [0.634, 2.072, 6.841], [2.06, 8.692, 7.143], [8.494, 8.407, 12.987], [4.632, 1.401, 12.703], [4.542, 6.319, 10.804], [6.877, 0.301, 13.329], [8.326, 3.438, 12.244], [9.78, 7.235, 10.974], [10.15, 5.696, 7.273], [8.526, 8.168, 11.401], [1.544, 3.213, 7.579], [5.978, 0.838, 9.42], [6.539, 0.26, 5.656], [0.088, 8.867, 8.975], [5.784, 6.479, 8.638], [7.687, 3.846, 7.787], [4.573, 2.698, 7.899], [3.197, 8.944, 12.825], [6.109, 6.321, 10.199], [0.469, 8.68, 7.393], [9.09, 5.178, 6.148], [5.896, 0.054, 10.81], [5.279, 3.87, 8.813], [8.926, 9.651, 10.738], [10.352, 9.984, 6.618], [2.557, 2.147, 11.347], [0.218, 0.207, 15.787], [9.738, 0.863, 8.748], [9.919, 3.6, 12.022], [5.798, 6.813, 7.031], [0.019, 6.088, 10.138], [4.536, 1.378, 8.855], [9.944, 0.983, 7.148], [3.575, 8.362, 7.48], [7.11, 7.478, 10.826], [6.461, 5.6, 6.202], [2.461, 2.333, 13.935], [6.073, 9.755, 6.873], [2.476, 10.406, 12.84], [9.519, 5.755, 8.767], [6.605, 8.215, 6.721], [3.15, 3.108, 7.238], [6.627, 10.364, 8.288], [1.504, 2.949, 9.167], [10.481, 7.232, 6.876], [4.653, 1.123, 22.702], [8.754, 6.612, 16.616], [1.151, 7.844, 24.092], [1.148, 9.098, 22.509], [2.752, 8.164, 14.182], [6.4, 5.26, 22.992], [2.77, 2.652, 20.838], [1.153, 6.372, 22.704], [6.399, 3.885, 24.462], [8.147, 9.1, 22.509], [9.9, 5.261, 22.992], [4.652, 2.592, 24.094], [10.229, 9.215, 15.291], [1.14, 3.99, 20.308], [10.092, 1.011, 19.057], [9.911, 5.08, 20.882], [8.15, 6.375, 22.702], [8.042, 8.014, 18.585], [1.502, 2.586, 18.719], [1.154, 3.847, 22.512], [6.319, 10.272, 20.765], [8.249, 5.383, 18.799], [2.894, 6.549, 18.245], [1.234, 8.995, 20.452], [2.986, 1.209, 19.532], [2.902, 1.445, 24.52], [2.9, 3.886, 24.47], [9.995, 0.798, 17.079], [8.209, 4.07, 20.244], [9.896, 1.446, 24.519], [2.902, 6.696, 24.52], [2.794, 7.802, 19.876], [6.483, 0.92, 16.935], [9.851, 6.606, 18.397], [4.913, 2.104, 19.646], [6.4, 9.136, 24.467], [8.151, 1.128, 22.693], [4.651, 6.375, 22.7], [3.007, 10.2, 20.91], [9.898, 0.01, 22.993], [4.436, 3.959, 20.419], [6.399, 6.694, 24.519], [9.9, 6.696, 24.518], [4.656, 9.099, 22.507], [4.648, 3.848, 22.511], [2.9, 0.01, 22.992], [2.848, 5.166, 20.92], [9.803, 2.708, 20.053], [1.15, 1.123, 22.709], [4.832, 8.562, 20.318], [4.652, 7.844, 24.092], [10.022, 10.3, 20.861], [2.901, 9.137, 24.461], [8.15, 2.594, 24.088], [6.364, 0.83, 19.036], [6.319, 4.666, 20.802], [8.15, 3.852, 22.506], [6.405, 1.443, 24.516], [8.15, 7.845, 24.093], [9.899, 3.888, 24.463], [6.403, 0.008, 22.991], [6.549, 7.793, 20.747], [1.34, -0.086, 19.018], [2.737, 3.358, 17.131], [8.187, 8.922, 20.363], [3.061, 5.468, 16.277], [1.15, 2.596, 24.096], [7.321, 2.716, 18.731], [2.901, 5.258, 22.996], [9.895, 9.137, 24.464], [5.576, 6.947, 15.933], [3.658, 4.523, 18.584], [1.417, 8.071, 15.567], [3.351, 1.409, 17.468], [6.614, -0.18, 15.201], [3.658, 10.028, 16.851], [0.312, 6.91, 14.716], [0.15, 1.288, 14.598], [4.648, 3.346, 16.214], [6.585, 2.965, 16.846], [8.829, 7.535, 14.75], [4.799, 9.212, 12.71], [1.669, 6.389, 9.909], [6.34, 4.938, 16.903], [7.534, 2.792, 15.146], [8.257, 0.125, 19.135], [4.7, 9.99, 18.696], [4.675, 10.209, 15.239], [3.168, 8.12, 16.885], [7.554, 8.769, 15.792], [6.84, 6.8, 17.591], [8.134, 5.898, 13.922], [5.011, 7.086, 18.698], [1.195, 3.344, 15.918], [1.756, 10.131, 16.04], [7.378, 4.182, 13.75], [4.837, 5.304, 15.573]]}, "run_times": ["melt and quench of 2 cells with the learned potential PET-MAD, 64 runs (169 atoms): 3,264 to 5,570 s each on 4 vCPUs (AMD EPYC, Intel Xeon).", "r²SCAN relaxation, 126 runs (169 atoms): 157 to 1,310 s each on 16 vCPUs (AMD EPYC, Intel Xeon).", "HSE06 single point, 3 runs (169 atoms): 434 to 859 s each on 16 vCPUs (AMD EPYC, Intel Xeon)."]}